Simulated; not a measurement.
{"formula": "C26H39Cl2DyN2O4", "space_group": "C2", "property": "orbital make-up of the electronic states", "method": {"name": "r²SCAN+rVV10, with Löwdin's projections of the states", "program": "our DFT code", "known_error": "In our tests on 61 crystals, our DFT code and VASP agreed within 0.05 eV on a centre and 1 point on a share nine times in ten, but another choice of orbitals often changes a share by 10 to 60% of itself, and typically moves a centre by 0.1 eV, or by 0.3 for an early metal's d and 0.7 for a metal's p."}, "notes": ["Our DFT code projects the states on free atoms' orbitals, made orthogonal by Löwdin's method, and our own script averages over energy, so counts and shares are approximate.", "A shell's centre is the mean energy of the middle 80% of its filled states, over all its element's atoms, and its marks are the means around their 10% and 90% points. Its count includes its share of the bonds, so a formally empty shell has one too.", "What a shell has below the lowest energy that is counted, as in the 2s bands of N, O and F, is left out, so its count can be short.", "Energies are from the valence-band top, and states are counted down to −12 eV. A shell may have gaps between its marks, so its centre is a mean and needn't be a level. Weight in a distant band can pull a mark far out, and the centre too.", "The shares of the highest filled and the lowest empty state are means over any states that are degenerate with them. Those within 0.3 eV can differ, since a flatter band nearby can outweigh that state.", "The rest of the states lies in shells that aren't named, such as most elements' outer s, or in no orbital, as between the atoms. Most metals' empty p shells aren't projected on, so their neighbours' counts and shares take in part of that weight.", "The d shell of Dy is wide enough to take in part of the neighbours' states, so its weight in the filled states can be too high.", "The remaining notes are on the crystal's structure and ground state.", "Dy is calculated as trivalent, with its 4f electrons held in the core, so their moment and levels are left out. Its PAW file is pslibrary's, regenerated with an added f projector that was set by agreement with VASP.", "The gap in r²SCAN+rVV10 is usually too narrow, but the 4f levels that are left out, above all Pr's and Tb's, can really lie inside a wide gap, and make the real one narrower still."], "structure": {"cell": {"a": 10.974, "b": 14.4, "c": 8.363, "beta": 94.62}, "sites": [["N", "4c", 0.1002, -0.0028, 0.7703], ["H", "2a", 0, 0.6282, 0], ["H", "4c", 0.017, 0.1866, 0.3652], ["H", "4c", 0.033, 0.5199, 0.1816], ["H", "4c", 0.0685, 0.2818, 0.2557], ["H", "4c", 0.0586, 0.6516, 0.3797], ["H", "4c", 0.0688, 0.3758, 0.6198], ["H", "4c", 0.0957, 0.713, 0.7857], ["H", "4c", 0.0943, 0.325, 0.9888], ["H", "4c", 0.1036, 0.9491, 0.4285], ["H", "4c", 0.1134, 0.4358, 0.3002], ["H", "4c", 0.1189, 0.0894, 0.577], ["H", "4c", 0.1204, 0.5701, 0.5214], ["H", "4c", 0.1467, 0.2803, 0.5441], ["H", "4c", 0.163, 0.466, 0.11], ["H", "4c", 0.2017, 0.6721, 0.4868], ["H", "4c", 0.2122, 0.2397, 1.0203], ["H", "4c", 0.2375, 0.3882, 0.8153], ["H", "4c", 0.2231, 0.6201, 0.2019], ["H", "4c", 0.2094, 0.777, 0.2345], ["H", "4c", 0.2379, 0.4366, 0.518], ["Dy", "2a", 0, 0.0662, 0], ["C", "2a", 0, 0.7033, 0], ["C", "2a", 0, 0.899, 0], ["C", "4c", 0.0129, 0.2436, 0.7142], ["C", "4c", 0.0509, 0.8482, 0.8799], ["C", "4c", 0.0527, 0.7511, 0.878], ["C", "4c", 0.1006, 0.9073, 0.7597], ["C", "4c", 0.1093, 0.3084, 0.651], ["C", "4c", 0.1245, 0.4933, 0.217], ["C", "4c", 0.1432, 0.6187, 0.4279], ["C", "4c", 0.15, 0.2737, 0.9307], ["C", "4c", 0.1689, 0.0326, 0.6393], ["C", "4c", 0.1738, 0.9481, 0.5285], ["C", "4c", 0.2096, 0.3165, 0.7908], ["C", "4c", 0.2053, 0.5696, 0.2953], ["O", "4c", 0.0701, 0.2028, 0.8584], ["O", "4c", 0.1485, 0.87, 0.6322], ["Cl", "4c", 0.2061, 0.0769, 0.1782]], "relaxed_in": "r²SCAN+rVV10", "starting_structure": "a measured one from the Crystallography Open Database"}, "values": {"filled_shells": {"N 2p": {"electrons_per_atom": 3.7, "centre_eV": -3.81, "lower_mark_eV": -9.1, "upper_mark_eV": -0.7}, "H 1s": {"electrons_per_atom": 0.7, "centre_eV": -5.31, "lower_mark_eV": -9.9, "upper_mark_eV": -2.6}, "Dy 5d": {"electrons_per_atom": 1.4, "centre_eV": -2.2, "lower_mark_eV": -6.1, "upper_mark_eV": 0.0}, "C 2p": {"electrons_per_atom": 2.9, "centre_eV": -5.05, "lower_mark_eV": -9.1, "upper_mark_eV": -2.1}, "O 2p": {"electrons_per_atom": 4.3, "centre_eV": -4.96, "lower_mark_eV": -9.1, "upper_mark_eV": -1.5}, "Cl 3p": {"electrons_per_atom": 5.6, "centre_eV": -1.53, "lower_mark_eV": -2.4, "upper_mark_eV": -1.2}}, "shares_within_0.3_eV_of_the_valence_band_top_percent": {"C 2p": 63, "Dy 5d": 14, "O 2p": 3, "H 1s": 2, "Cl 3p": 2, "N 2p": 1, "the rest": 16}, "shares_within_0.3_eV_of_the_conduction_band_bottom_percent": {"C 2p": 72, "N 2p": 16, "O 2p": 4, "Dy 5d": 3, "H 1s": 1, "Cl 3p": 1, "the rest": 4}, "shares_of_the_highest_filled_state_percent": {"C 2p": 63, "Dy 5d": 14, "O 2p": 3, "Cl 3p": 3, "H 1s": 2, "N 2p": 1, "the rest": 15}, "shares_of_the_lowest_empty_state_percent": {"C 2p": 72, "N 2p": 15, "O 2p": 4, "Dy 5d": 3, "H 1s": 2, "Cl 3p": 1, "the rest": 4}}, "ground_state": {"method": "r²SCAN+rVV10", "program": "our DFT code", "energy_above_hull_meV_per_atom": 180, "magnetic_order_without_4f_moments": "none"}, "notes_on_the_results": {"notes": ["The remaining notes are on the crystal's structure and ground state.", "Its volume ends 6% smaller than in the measured structure from which it began. The calculation leaves out thermal and zero-point expansion."]}, "run_times": {"this_property": ["Our DFT code, r²SCAN+rVV10 single point with density of states (74 atoms, 3×3×3 k-mesh, 7×7×7 k-mesh for the density of states): 3.3 min on 16 vCPUs (AMD EPYC)."]}}